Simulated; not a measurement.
{"formula": "CrAlGe", "space_group": "Fdd2", "property": "magnetic ground state among collinear orders", "method": {"name": "r²SCAN", "program": "dft", "known_error": "On metals of V to Ni other than oxides and halides in our tests, it told rightly whether a magnet has a net moment or is an antiferromagnet in 82 of 96, made strong magnets' net moments 14% too large on average, and gave moments to 13 of 22 that have no magnetic order. Its competing phases and elements may have used any of our builds. Put on one zero, their energies agreed within 0.13 meV per atom in nine of ten, but about one magnetic run in fifty ended in another state."}, "notes": ["The moments are spins alone, and a site's is that within a sphere whose radius is about 0.4 of its atom's shortest bond.", "r²SCAN puts the magnetic metals Cr, Fe and Co too low in energy beside many of their compounds, so one that has been made can seem unstable, most of all where that element is among its competing phases.", "Plain r²SCAN's moments in the antiferromagnetic metals that we tested were about right where the measured ones are large, but 1 to 2 μB too high where those are about 2 μB or less. Plain r²SCAN also gives moments, small or large, to many metals that have no magnetic order.", "r²SCAN's large moments on Cr made several metals' volumes over 5% too large in our tests."], "caution": "Some of these results are doubtful; see the notes after them.", "structure": {"cell": {"a": 4.772, "b": 8.831, "c": 8.377}, "sites": [["Cr", "8a", 0, 0, 0], ["Al", "8a", 0, 0, 0.3377], ["Ge", "8a", 0, 0, 0.6659]], "relaxed_in": "r²SCAN", "starting_structure": "a calculated one from the Alexandria database"}, "values": {"magnetic_order": "antiferromagnetic", "kind_of_order_is_decided_in_this_method": true, "net_moment_μB_per_formula_unit": 0.0, "site_moments_μB": {"Cr": [2.72, -2.72]}, "list_of_orders": [{"order": "the ground state's order (spins opposed in all of the Cr–Cr pairs at 3.27 Å, none at 4.82 Å and none at 5.02 Å)", "energy_meV_per_magnetic_atom": -193}, {"order": "spins opposed in 1/4 of the Cr–Cr pairs at 3.27 Å, half at 4.82 Å and half at 5.02 Å", "energy_meV_per_magnetic_atom": -126}, {"order": "spins opposed in half of the Cr–Cr pairs at 3.27 Å, all at 4.82 Å and none at 5.02 Å", "energy_meV_per_magnetic_atom": -112}, {"order": "spins opposed in half of the Cr–Cr pairs at 3.27 Å, all at 4.82 Å and all at 5.02 Å", "energy_meV_per_magnetic_atom": -86}, {"order": "parallel spins (1.3 μB on Cr)", "energy_meV_per_magnetic_atom": 0}]}, "measured": ["Measured on CrAlGe (TiSi2 type, Fddd): saturation moment per atom 0.137 μB (5 K, spontaneous moment).", "Measured on CrAlGe (TiSi2 type, orthorhombic, Fddd): saturation moment per atom 0.138 μB (5 K, Arrott plot)."], "ground_state": {"method": "r²SCAN", "program": "dft", "energy_above_hull_meV_per_atom": 108}, "notes_on_the_results": {"notes": ["By their coarse meshes of k-points, the list's energies can be several meV off.", "Another structure of this formula, one built by analogy with a form of MnAlGe, in space group P4/nmm, lies 50 meV per atom below the crystal.", "Spins are opposed in all of the Cr–Cr pairs at 3.27 Å and in all at 4.70 Å. The spins form alternating (010) layers, 2.2 Å apart.", "This is the lowest state found from 24 collinear starts. The list's distances and energies, per Cr, are from rougher runs with fewer k-points, on one structure close to the final one. With the two compared states relaxed and with the full k-points, this state lies 65 meV per Cr below parallel spins. The list leaves out further states, from −78 up."]}}